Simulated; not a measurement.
{"formula": "BaYCuS3", "space_group": "Cmcm", "property": "relaxed structure and formation energy", "method": {"name": "r²SCAN", "program": "dft", "known_error": "On compounds other than oxides and halides in our tests, it missed measured formation enthalpies by 0.06 eV per atom and volumes by 1.6% on average. Its competing phases and elements may have used any of our builds. Put on one zero, their energies agreed within 0.13 meV per atom in nine of ten, but about one magnetic run in fifty ended in another state."}, "notes": ["A learned potential took the relaxation's first steps, and DFT finished it. No distortion of lower symmetry was looked for, except any that an order of spins or orbitals brings, so the crystal may be unstable against one.", "The hull is built from a list of measured and predicted phases of these elements, in the same method. Most of those were relaxed by a learned potential and then loosely by DFT, which in a few left the potential's cell as it was.", "In our tests the cohesive energies of 22 transition metals missed by 0.4 eV per atom on average, and a compound carries its elements' errors in proportion.", "A label such as S1 counts that element's sites, in the structure's order.", "The formation energy is relative to bcc Ba, hcp Y (ferromagnetic in r²SCAN, unlike the real metal; the moments lower that metal by about 40 meV per Y atom), fcc Cu and orthorhombic S₈.", "r²SCAN puts Cu's and Ag's filled d levels too high, so such a compound's gap is typically 0.6 to 1.1 eV too narrow, and can close."], "structure": {"cell": {"a": 4.012, "b": 13.525, "c": 10.241}, "sites": [["Ba", "4c", 0, 0.256, 0.25], ["Y", "4a", 0, 0, 0], ["Cu", "4c", 0, 0.5321, 0.25], ["S", "4c", 0, 0.9346, 0.25], ["S", "8f", 0, 0.3687, 0.5644]], "relaxed_in": "r²SCAN", "before_relaxation": {"source": "a calculated one from the Open Quantum Materials Database", "space_group": "Pnma", "cell": {"a": 10.301, "b": 4.023, "c": 13.566}, "sites": [["Ba", "4c", 0.2347, 0.25, 0.0048], ["Y", "4c", 0.4889, 0.25, 0.7557], ["Cu", "4c", 0.2598, 0.25, 0.2808], ["S", "4c", 0.0778, 0.25, 0.3849], ["S", "4c", 0.2415, 0.25, 0.6829], ["S", "4c", 0.4482, 0.25, 0.3776]]}}, "values": {"formation_energy_eV_per_atom": -1.99, "energy_above_hull_meV_per_atom": 0, "cohesive_energy_eV_per_atom": 5.14, "band_gap_eV": 1.41, "gap_is_direct": false, "least_direct_gap_eV": 1.59, "density_g_per_cm3": 4.61, "volume_Å3_per_atom": 23.15, "magnetic_order": "none", "dimensions_of_bonding": 3, "is_polar": false, "nearest_neighbours_Å": {"Cu–S": 2.33, "Y–S": 2.71, "Ba–S": 3.14}, "neighbours": {"Ba": "8 S (2 at 3.14, 4 at 3.24 and 2 at 3.56 Å)", "Y": "6 S (2 at 2.71 and 4 at 2.76 Å) and 4 Cu at 3.28 Å [YS₆ octahedron, angles 87 to 93°]", "Cu": "4 S (2 at 2.33 and 2 at 2.40 Å) and 4 Y at 3.28 Å [CuS₄ tetrahedron]", "S1": "2 Cu at 2.40 Å (113° apart), 2 Y at 2.71 Å and 2 Ba at 3.14 Å", "S2": "1 Cu at 2.33 Å, 2 Y at 2.76 Å and 3 Ba (2 at 3.24 and 1 at 3.56 Å)"}, "shortest_distances_of_other_pairs_Å": {"Ba–Cu": 3.63}, "lowest_mixture_of_other_formulas": [{"formula": "BaY2S4", "space_group": "Pnma", "share_of_atoms": 0.467, "formation_energy_eV_per_atom": -2.488, "structure_is_from": "the Materials Project"}, {"formula": "Ba2YCu5S6", "space_group": "C2/m", "share_of_atoms": 0.467, "formation_energy_eV_per_atom": -1.304, "structure_is_by_analogy": true}, {"formula": "BaS", "space_group": "Fm-3m", "share_of_atoms": 0.067, "formation_energy_eV_per_atom": -2.428, "structure_is_from": "the Materials Project"}], "energy_above_that_mixture_meV_per_atom": -59}, "notes_on_the_results": {"notes": ["The crystal's relaxation began in space group Pnma with 24 atoms in the primitive cell, and ended within 0.03 Å of the higher symmetry of space group Cmcm.", "Through its 8 S, Ba shares faces with 2 Ba, edges with 4 Ba, 6 Y and 3 Cu, and corners with 4 Y and 4 Cu. Through its 6 S, Y shares edges with 6 Ba, 2 Y and 4 Cu, and corners with 4 Ba and 2 Y (Y–S–Y 142°). Through its 4 S, Cu shares edges with 3 Ba and 4 Y, and corners with 4 Ba and 2 Cu (Cu–S–Cu 113°).", "Learned potentials relaxed some other structures of this formula and put them higher, and DFT didn't calculate them. The nearest is in space group Pnma, and is estimated to lie about 80 meV per atom higher.", "The relaxed crystal is itself among the listed phases, one from the Materials Project, and the Materials Project or the COD lists a sample in that entry's space group, which needn't be the relaxed crystal's.", "No moments survive from a start with parallel spins.", "The band gap is indirect, from Γ to the zone-boundary point k = (0, 1, 0). The least direct gap lies at the zone-boundary point k = (0, 1, 0). Here k is in the reciprocal axes of the conventional cell."]}, "run_times": {"relaxation_and_ground_state": ["The learned potential PET-MAD, first guess at the structure, which DFT may not use (24 atoms): 12 s on 4 vCPUs (AMD EPYC).", "r²SCAN single point, 3 runs: from 13 s (12 atoms, 48 k-points, spin-polarised) to 33 s (24 atoms, 20 k-points, spin-polarised) on 4 vCPUs (AMD EPYC), summing to 60 s.", "r²SCAN relaxation, 3 runs (24 atoms): from 7 s (20 k-points, 2 steps) to 18 s (20 k-points, 6 steps) on 16 vCPUs (AMD EPYC), summing to 41 s.", "r²SCAN relaxation (12 atoms, 48 k-points, 2 steps): 10 s on 4 vCPUs (AMD EPYC).", "r²SCAN single point with band energies (12 atoms, 48 k-points, bands at 66 k-points): 10 s on 16 vCPUs (AMD EPYC).", "r²SCAN single point with band energies, 2 runs (12 atoms, 48 k-points): 10 s (bands at 7 k-points) and 13 s (bands at 23 k-points) on 4 vCPUs (AMD EPYC).", "Together these used 21 vCPU-minutes."]}}